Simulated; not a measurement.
{"formula": "SrMg3Zn", "space_group": "P2_1/m", "property": "relaxed structure and formation energy", "method": {"name": "r²SCAN", "program": "dft", "known_error": "On alloys and other crystals with few anions or none in our tests, it missed measured formation enthalpies by 0.05 eV per atom and volumes by 1.5% on average. Its competing phases and elements may have used any of our builds. Put on one zero, their energies agreed within 0.13 meV per atom in nine of ten, but about one magnetic run in fifty ended in another state."}, "notes": ["A learned potential took the relaxation's first steps, and DFT finished it. No distortion of lower symmetry was looked for, except any that an order of spins or orbitals brings, so the crystal may be unstable against one.", "The hull is built from a list of measured and predicted phases of these elements, in the same method. Most of those were relaxed by a learned potential and then loosely by DFT, which in a few left the potential's cell as it was.", "The states at the Fermi level are averaged over about 0.1 eV.", "A label such as Mg1 counts that element's sites, in the structure's order.", "The formation energy is relative to fcc Sr (ferromagnetic in r²SCAN, unlike the real metal; the moments lower that metal by about 8 meV per Sr atom), hcp Mg and hcp Zn.", "Our list of phases has no other structure of this formula, so none was compared."], "caution": "Some of these results are doubtful; see the notes after them.", "structure": {"cell": {"a": 6.059, "b": 6.112, "c": 7.583, "beta": 113.09}, "sites": [["Sr", "2e", 0.2033, 0.25, 0.1348], ["Mg", "2e", 0.6626, 0.25, 0.6137], ["Mg", "4f", 0.2217, 0.0061, 0.6925], ["Zn", "2e", 0.616, 0.25, 0.9636]], "relaxed_in": "r²SCAN", "before_relaxation": {"source": "a calculated one from the Alexandria database", "space_group": "P2_1/m", "cell": {"a": 5.985, "b": 6.29, "c": 7.551, "beta": 112.41}, "sites": [["Sr", "2e", 0.206, 0.25, 0.141], ["Mg", "2e", 0.6805, 0.25, 0.6186], ["Mg", "4f", 0.2235, 0.0088, 0.6936], ["Zn", "2e", 0.6186, 0.25, 0.9647]]}}, "values": {"formation_energy_eV_per_atom": -0.087, "energy_above_hull_meV_per_atom": 44, "cohesive_energy_eV_per_atom": 1.77, "band_gap_eV": 0.0, "states_at_fermi_level_per_eV_per_atom": 0.49, "unenhanced_sommerfeld_coefficient_mJ_per_K2_per_mol_of_atoms": 1.17, "density_g_per_cm3": 2.9, "volume_Å3_per_atom": 25.84, "magnetic_order": "none", "dimensions_of_bonding": 3, "is_polar": false, "nearest_neighbours_Å": {"Mg–Zn": 2.78, "Sr–Zn": 3.24}, "neighbours": {"Sr": "4 Zn (1 at 3.24, 1 at 3.28 and 2 at 3.43 Å), 10 Mg at 3.52 to 4.02 Å and 2 Sr at 3.95 Å", "Mg1": "1 Zn at 2.78 Å, 8 Mg at 3.10 to 3.68 Å and 4 Sr (2 at 3.52, 1 at 3.61 and 1 at 4.02 Å)", "Mg2": "2 Zn at 2.87 and 2.88 Å, 6 Mg at 2.98 to 3.53 Å and 3 Sr (1 at 3.57, 1 at 3.67 and 1 at 3.71 Å)", "Zn": "5 Mg (1 at 2.78, 2 at 2.87 and 2 at 2.88 Å) and 4 Sr (1 at 3.24, 1 at 3.28 and 2 at 3.43 Å)"}, "shortest_distances_of_other_pairs_Å": {"Zn–Zn": 3.5}, "lowest_mixture_of_other_formulas": [{"formula": "SrMg2Zn", "space_group": "Cmcm", "share_of_atoms": 0.619, "formation_energy_eV_per_atom": -0.156, "structure_is_from": "Alexandria"}, {"formula": "SrMg9Zn2", "space_group": "I4_1/amd", "share_of_atoms": 0.272, "formation_energy_eV_per_atom": -0.096, "structure_is_from": "Alexandria"}, {"formula": "Sr6Mg23", "space_group": "Fm-3m", "share_of_atoms": 0.109, "formation_energy_eV_per_atom": -0.082, "structure_is_from": "the Materials Project"}], "energy_above_that_mixture_meV_per_atom": 44}, "notes_on_the_results": {"notes": ["In a separate calculation of its elastic constants at 0 K, a strain lowered the structure's energy, so it came out mechanically unstable. These values are for it undistorted.", "No moments survive from a start with parallel spins."]}, "run_times": {"relaxation_and_ground_state": ["The learned potential PET-MAD, first guess at the structure, which DFT may not use (10 atoms): 19 s on 4 vCPUs (AMD EPYC).", "r²SCAN single point, 2 runs (10 atoms): 13 s (150 k-points, light settings) and 16 s (36 k-points, spin-polarised) on 4 vCPUs (AMD EPYC).", "r²SCAN single point, 2 runs (10 atoms): 10 s (150 k-points, spin-polarised, light settings) and 11 s (336 k-points) on 16 vCPUs (AMD EPYC).", "r²SCAN relaxation, 2 runs (10 atoms): 12 s (144 k-points, 5 steps) and 17 s (336 k-points, 4 steps) on 16 vCPUs (AMD EPYC).", "r²SCAN single point with band energies (10 atoms, 200 k-points, bands at 272 k-points): 13 s on 16 vCPUs (AMD EPYC).", "Together these used 20 vCPU-minutes."]}}